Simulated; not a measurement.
{"material": "amorphous SiO₂/largely crystalline HfO₂ with an oxide layer of 50% Lu and 50% Sr", "family": "dipole layers between amorphous silica and largely crystalline hafnia", "design": {"dopant": "Sr", "codopant": "Lu", "share": 50}, "added_cations_1e14_per_cm2": {"Lu": 3.63, "Sr": 3.63}, "method": "Learned potentials made this structure. NEP89 quenched the two films, and PET-MAD relaxed them, and then, with every mass set to 25 u, melted the middle of the stack at 5000 K, held it at 3200 K for 4.5 ps, cooled it to 1400 K in 9 ps and then to 100 K, and relaxed it. r²SCAN at 500 eV (PAW, Γ point, dipole correction) then relaxed it for up to 12 steps, towards 0.12 eV/Å. Atoms tagged 0 stayed where the potentials put them, and those tagged 2 moved as one body. The undoped stacks' and crystalline oxides' values were calculated beforehand in the DFT code, with the same PAW files. A threshold shift is the vacuum step of a blank, which is the same stack with a layer of HfO₂, less this stack's.", "check_against_measurements": "This method missed its check: for six elements, differences between mean shifts were 0.32 V off, where 0.25 was allowed and predicting no change gives 0.44. That supports a large change's direction, and not its size. The other quantities are unchecked. No measured shift was compared for Lu. Measured with Sr alone, in other stacks: the most negative of five caps of unknown dose (Kirsch et al., Applied Physics Letters, 2008), whose shifts were 0.25 to 0.6 V in size (Sivasubramani et al., VLSI Symposium 2007).", "limits": "There is no silicon channel, gate metal or fixed charge, and the layer was put at the interface by hand. The potentials have no explicit long-range electrostatics. PET-MAD's energies favour large dipoles more than r²SCAN's do, so it probably exaggerates differences between layers. The slab's free faces can set its gap. The melt's height is fixed by an assumed volume for each oxide, which the added thickness mostly repeats.", "note": "This is one small glass. Its step scatters from glass to glass by 0.6 to 1.2 V, depending on the layer, so only the mean of many is a prediction. A state's shares are as the DFT code divides it among the atoms, and another division would give other shares.", "zero_of_the_shifts": "The blank only adds HfO₂ to HfO₂, which should shift nothing, yet its vacuum step lies 0.26 ± 0.05 V from that of the stack with no layer, for an unknown cause. So the zero of these shifts is unsure by about that much, and those from the blank were mostly more negative than the measured ones.", "threshold_shift_of_all_cells_V": {"mean": -0.801, "standard_error": 0.08, "cells": 128, "mean_from_the_stack_with_no_layer": -0.537}, "r2SCAN": {"vacuum_step_hafnia_less_silica_eV": 1.521, "slab_gap_eV": 2.812, "highest_filled_state_shares": {"O": 0.93, "Si": 0.0, "Hf": 0.06, "Lu": 0.02, "Sr": 0.0}, "lowest_empty_state_shares": {"O": 0.69, "Si": 0.28, "Hf": 0.0, "Lu": 0.0, "Sr": 0.03}, "threshold_shift_V": -1.975, "largest_force_left_eV_per_angstrom": 0.084, "dopants": {"Lu": {"effective_coordination_number": 5.37, "oxygen_bond_angstrom": 2.205, "share_of_its_oxygens_on_Si": 0.38, "share_of_its_oxygens_on_Hf": 0.76}, "Sr": {"effective_coordination_number": 5.41, "oxygen_bond_angstrom": 2.524, "share_of_its_oxygens_on_Si": 0.8, "share_of_its_oxygens_on_Hf": 0.3}}, "Si_O_Si_bridges": 41, "oxygens_on_one_Si": 14, "O_O_bonds": 0}, "structure_from_the_learned_potentials": {"cell_angstrom": [10.5, 10.5, 29.0], "elements": "O O Si Si Si O O O Si O O Si O O Si O Si O Si Si O O O O O Si O Si O O O O Si O Si Si O O Si O O O O Si O O O O O O Si O O Si O O O O O O Si O Si O Si Si O O O Si Si O O O O O O O Hf O O Hf O Hf O Hf Hf O Hf O Hf Hf O O Hf O O O Hf O O O O O O Hf O O Hf O O Hf O O Hf O Hf O Hf O Hf Hf Hf O Hf O Hf O O O Hf O O O O O O O O O Hf O O Hf Lu O Lu Lu O O Sr Lu O O O Sr O O O O Sr Sr", "tags": "111000111001100110111010000111100000001000100111101011110011111010111000221111211121221112211211222122211221112111112111122122111212121122111112111111111111111111", "positions_angstrom": [[5.9, 0.751, 11.185], [0.39, 9.864, 13.024], [1.592, 6.703, 10.972], [5.177, 0.056, 6.826], [10.236, 8.836, 7.212], [8.065, 0.122, 8.526], [2.259, 3.371, 15.399], [3.261, 9.226, 9.19], [3.845, 3.887, 15.264], [1.141, 4.42, 7.606], [4.697, 5.555, 5.646], [1.14, 2.195, 14.985], [9.988, 3.576, 18.204], [2.021, 5.082, 5.241], [1.091, 3.98, 6.04], [3.172, 7.149, 10.703], [5.056, 10.354, 12.387], [6.965, 6.523, 6.789], [8.847, 9.728, 9.608], [4.818, 4.132, 9.335], [1.137, 6.226, 9.468], [5.476, 10.496, 8.389], [7.964, 6.564, 9.234], [4.266, 1.364, 6.427], [8.49, 2.088, 6.797], [3.159, 6.142, 5.772], [2.283, 10.496, 5.456], [5.251, 1.07, 9.665], [1.765, 5.509, 12.0], [1.366, 1.832, 13.468], [5.502, 7.52, 9.647], [9.384, 10.019, 6.416], [2.674, 8.983, 5.97], [4.204, 9.258, 6.547], [2.622, 1.268, 6.44], [8.585, 3.684, 6.453], [8.774, 4.814, 7.633], [2.877, 6.382, 7.359], [2.537, 0.182, 9.379], [6.706, 0.15, 6.22], [2.934, 7.616, 5.088], [1.292, 8.655, 6.801], [1.47, 0.057, 10.574], [8.154, 0.487, 6.948], [1.854, 2.555, 5.861], [7.7, 8.809, 10.27], [3.186, 4.408, 9.131], [7.824, 2.426, 14.033], [5.068, 4.574, 10.851], [9.471, 7.399, 7.02], [7.4, 6.705, 13.466], [7.084, 4.106, 5.862], [6.952, 6.755, 11.811], [0.404, 9.644, 11.459], [5.539, 2.599, 9.279], [5.934, 9.911, 13.721], [10.009, 3.853, 5.607], [5.543, 4.683, 8.009], [4.676, 9.034, 11.512], [0.703, 8.05, 11.227], [7.018, 7.358, 10.276], [7.438, 5.147, 13.922], [4.166, 8.287, 10.171], [2.164, 1.002, 7.999], [5.879, 8.841, 15.079], [2.068, 5.464, 8.422], [9.504, 10.322, 10.945], [3.656, 1.151, 10.048], [10.367, 3.139, 15.395], [8.352, 6.4, 7.652], [6.032, 5.204, 6.536], [10.206, 9.215, 8.793], [9.471, 3.439, 22.268], [1.966, 10.299, 21.649], [7.761, 9.065, 20.373], [1.342, 6.001, 15.429], [2.172, 10.495, 18.496], [0.427, 8.752, 19.38], [3.408, 8.7, 22.097], [4.52, 8.666, 16.016], [9.91, 0.332, 18.241], [2.871, 7.319, 15.612], [10.05, 8.783, 23.912], [5.97, 3.851, 20.991], [1.996, 1.704, 23.574], [3.177, 1.663, 21.911], [0.84, 4.537, 16.724], [5.116, 5.824, 21.043], [8.307, 3.592, 15.533], [4.225, 3.481, 22.064], [8.783, 1.52, 22.063], [0.693, 0.242, 20.025], [10.034, 5.216, 20.307], [6.907, 4.855, 22.808], [6.15, 0.039, 20.86], [1.26, 8.682, 15.446], [9.862, 7.133, 22.026], [7.309, 7.846, 23.839], [6.033, 6.719, 22.887], [3.975, 5.501, 15.67], [9.976, 10.274, 21.772], [1.601, 3.655, 21.774], [2.077, 8.751, 23.728], [4.475, 1.155, 20.125], [7.367, 4.265, 17.297], [0.722, 7.026, 23.487], [1.82, 6.915, 21.789], [9.87, 1.865, 20.284], [6.167, 7.395, 19.899], [2.465, 5.258, 20.055], [1.989, 5.13, 23.797], [1.02, 3.82, 19.786], [4.28, 3.76, 13.71], [8.342, 1.81, 16.517], [3.687, 2.019, 18.487], [9.393, 5.382, 16.297], [8.816, 5.343, 22.028], [4.577, 3.174, 16.502], [8.686, 1.942, 18.445], [5.722, 9.252, 19.09], [1.627, 7.125, 19.586], [3.12, 5.276, 22.088], [0.608, 3.488, 23.468], [2.346, 7.978, 17.598], [8.479, 8.642, 22.434], [9.992, 1.522, 23.756], [3.98, 9.238, 18.143], [6.904, 2.125, 21.441], [2.086, 3.482, 18.016], [7.476, 10.436, 22.432], [0.802, 9.556, 17.241], [10.012, 5.313, 23.809], [7.272, 0.832, 19.158], [5.493, 8.491, 21.65], [7.516, 6.886, 21.449], [4.967, 6.849, 18.347], [4.038, 6.866, 23.149], [4.404, 0.123, 22.335], [7.607, 4.564, 19.99], [4.353, 0.53, 17.4], [8.83, 5.388, 18.534], [2.04, 1.943, 20.09], [4.959, 3.546, 19.188], [0.784, 10.372, 23.362], [2.175, 10.113, 14.013], [9.57, 8.621, 16.83], [10.027, 7.217, 15.344], [5.354, 4.903, 17.631], [3.221, 8.368, 20.065], [3.781, 0.647, 12.899], [8.526, 0.211, 14.569], [7.953, 9.306, 18.207], [1.197, 0.769, 15.794], [7.063, 9.324, 16.026], [3.128, 8.064, 13.823], [6.435, 3.324, 12.47], [8.702, 7.575, 13.76], [6.098, 7.398, 14.257], [0.594, 5.946, 18.191], [7.766, 7.08, 18.554], [4.256, 6.187, 12.729], [2.627, 3.041, 11.9]]}, "structure_after_r2SCAN": {"cell_angstrom": [10.5, 10.5, 29.0], "elements": "O O Si Si Si O O O Si O O Si O O Si O Si O Si Si O O O O O Si O Si O O O O Si O Si Si O O Si O O O O Si O O O O O O Si O O Si O O O O O O Si O Si O Si Si O O O Si Si O O O O O O O Hf O O Hf O Hf O Hf Hf O Hf O Hf Hf O O Hf O O O Hf O O O O O O Hf O O Hf O O Hf O O Hf O Hf O Hf O Hf Hf Hf O Hf O Hf O O O Hf O O O O O O O O O Hf O O Hf Lu O Lu Lu O O Sr Lu O O O Sr O O O O Sr Sr", "tags": "111000111001100110111010000111100000001000100111101011110011111010111000221111211121221112211211222122211221112111112111122122111212121122111112111111111111111111", "positions_angstrom": [[6.105, 0.906, 11.011], [0.514, 9.994, 13.024], [1.685, 6.803, 10.967], [5.177, 0.056, 6.826], [10.236, 8.836, 7.212], [8.065, 0.122, 8.526], [2.656, 3.765, 15.049], [3.282, 9.274, 9.101], [4.23, 4.299, 15.039], [1.141, 4.42, 7.606], [4.697, 5.555, 5.646], [1.465, 2.643, 14.728], [10.445, 4.194, 17.88], [2.021, 5.082, 5.241], [1.091, 3.98, 6.04], [3.24, 7.302, 10.678], [5.27, 10.571, 12.224], [6.965, 6.523, 6.789], [8.883, 9.769, 9.622], [4.809, 4.136, 9.3], [1.197, 6.273, 9.477], [5.476, 10.496, 8.389], [7.987, 6.585, 9.223], [4.266, 1.364, 6.427], [8.49, 2.088, 6.797], [3.159, 6.142, 5.772], [2.283, 10.496, 5.456], [5.297, 1.129, 9.599], [1.915, 5.636, 11.999], [1.552, 2.131, 13.226], [5.544, 7.578, 9.582], [9.384, 10.019, 6.416], [2.674, 8.983, 5.97], [4.204, 9.258, 6.547], [2.622, 1.268, 6.44], [8.585, 3.684, 6.453], [8.774, 4.814, 7.633], [2.877, 6.382, 7.359], [2.584, 0.219, 9.381], [6.706, 0.15, 6.22], [2.934, 7.616, 5.088], [1.292, 8.655, 6.801], [1.537, 0.073, 10.578], [8.154, 0.487, 6.948], [1.854, 2.555, 5.861], [7.748, 8.848, 10.27], [3.175, 4.404, 9.114], [8.38, 2.881, 13.702], [5.099, 4.615, 10.777], [9.471, 7.399, 7.02], [7.609, 6.987, 13.383], [7.084, 4.106, 5.862], [6.987, 6.825, 11.767], [0.458, 9.7, 11.472], [5.506, 2.631, 9.124], [6.248, 10.207, 13.464], [10.009, 3.853, 5.607], [5.543, 4.683, 8.009], [4.821, 9.263, 11.335], [0.741, 8.11, 11.23], [7.041, 7.418, 10.24], [7.604, 5.461, 13.905], [4.238, 8.41, 10.1], [2.164, 1.002, 7.999], [6.214, 9.28, 14.885], [2.068, 5.464, 8.422], [9.561, 10.38, 10.938], [3.716, 1.183, 10.012], [10.766, 3.671, 15.1], [8.352, 6.4, 7.652], [6.032, 5.204, 6.536], [10.206, 9.215, 8.793], [9.915, 4.104, 21.925], [2.409, 10.965, 21.306], [8.197, 9.72, 20.032], [1.729, 6.523, 15.059], [2.574, 11.122, 18.174], [0.819, 9.381, 19.036], [3.852, 9.365, 21.754], [4.846, 9.212, 15.776], [10.292, 0.955, 17.952], [3.264, 7.801, 15.448], [10.494, 9.448, 23.569], [6.428, 4.516, 20.692], [2.44, 2.37, 23.231], [3.621, 2.328, 21.568], [1.237, 5.1, 16.391], [5.554, 6.485, 20.712], [8.728, 4.089, 15.238], [4.669, 4.147, 21.72], [9.226, 2.186, 21.72], [1.106, 0.908, 19.7], [10.523, 5.905, 19.953], [7.35, 5.521, 22.465], [6.584, 0.668, 20.531], [1.704, 9.159, 15.284], [10.306, 7.798, 21.684], [7.752, 8.512, 23.496], [6.477, 7.385, 22.544], [4.313, 5.932, 15.36], [10.42, 10.94, 21.429], [2.045, 4.32, 21.431], [2.521, 9.416, 23.384], [4.886, 1.746, 19.773], [7.869, 4.69, 17.096], [1.166, 7.691, 23.144], [2.263, 7.58, 21.446], [10.292, 2.536, 19.936], [6.605, 8.007, 19.551], [2.894, 5.906, 19.688], [2.432, 5.796, 23.454], [1.465, 4.453, 19.452], [4.71, 4.094, 13.516], [8.748, 2.311, 16.221], [4.124, 2.627, 18.154], [9.761, 5.938, 15.924], [9.26, 6.008, 21.686], [5.001, 3.669, 16.281], [9.041, 2.618, 18.144], [6.145, 9.852, 18.741], [2.02, 7.728, 19.275], [3.563, 5.941, 21.745], [1.052, 4.153, 23.125], [2.779, 8.52, 17.382], [8.922, 9.308, 22.091], [10.436, 2.188, 23.413], [4.37, 9.875, 17.868], [7.35, 2.784, 21.085], [2.54, 4.147, 17.66], [7.919, 11.102, 22.089], [1.162, 10.104, 17.02], [10.456, 5.979, 23.466], [7.66, 1.467, 18.82], [5.936, 9.156, 21.307], [7.958, 7.552, 21.107], [5.45, 7.377, 17.998], [4.482, 7.532, 22.806], [4.848, 0.789, 21.992], [8.081, 5.232, 19.695], [4.754, 1.13, 17.062], [9.289, 6.02, 18.203], [2.47, 2.596, 19.738], [5.407, 4.165, 18.897], [1.228, 11.038, 23.019], [2.413, 10.518, 13.809], [9.914, 9.308, 16.377], [10.421, 7.78, 14.99], [5.854, 5.441, 17.317], [3.636, 8.999, 19.749], [4.057, 0.956, 12.73], [8.937, 0.68, 14.403], [8.373, 9.948, 17.883], [1.532, 1.256, 15.571], [7.399, 9.833, 15.768], [3.47, 8.487, 13.613], [6.812, 3.686, 12.299], [8.964, 7.798, 13.435], [6.397, 7.77, 14.185], [0.966, 6.603, 17.778], [8.227, 7.704, 18.204], [4.456, 6.466, 12.689], [2.968, 3.349, 11.837]]}, "run_times": ["melt and quench of 2 cells with the learned potential PET-MAD, 64 runs (162 atoms): 1,963 to 6,374 s each on 4 vCPUs (AMD EPYC, Intel Xeon).", "r²SCAN relaxation, 128 runs (162 atoms): 132 to 959 s each on 16 vCPUs (AMD EPYC, Intel Xeon).", "HSE06 single point, 4 runs (162 atoms): 443 to 1,154 s each on 16 vCPUs (AMD EPYC, Intel Xeon)."]}